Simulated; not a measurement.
{"formula": "Lu2O2(O2)", "space_group": "C2/m", "property": "band gap", "method": {"name": "HSE06, without phonons or spin–orbit coupling, but for the values that name the coupling", "program": "dft"}, "notes": ["HSE06's band edges were sought on its k-mesh, at points where the ground state's bands lie at or near their edges, and where its own levels pointed to a narrower gap. So a place that symmetry doesn't fix is usually taken from those bands, and is only rough.", "Coordinates of k are in the reciprocal axes of the conventional cell."], "values": {"band_gap_eV": 5.93, "gap_type": "indirect", "valence_top_at": "near k = (0.92, 0, 0.18)", "conduction_bottom_at": "zone-boundary point k = (0, 0, 0.5)", "least_direct_gap_eV": 5.96, "least_direct_gap_at": "near k = (0.92, 0, 0.18)", "band_gap_with_spin_orbit_eV": 5.87}, "structure": {"cell": {"a": 6.762, "b": 3.577, "c": 6.035, "beta": 95.77}, "sites": [["Lu", "4i", 0.1795, 0, 0.2278], ["O", "4i", 0.1454, 0, 0.8535], ["O", "4i", 0.4042, 0, 0.5478]], "relaxed_in": "r²SCAN", "starting_structure": "a calculated one from the Alexandria database"}, "ground_state": {"method": "r²SCAN", "program": "dft", "energy_above_hull_meV_per_atom": 25, "band_gap_eV": 4.3, "magnetic_order": "none"}, "notes_on_the_results": {"notes": ["The gap with spin–orbit coupling is HSE06's, less the 0.06 eV that the coupling takes from the gap in r²SCAN on this structure."], "on_the_method": {"known_error": "In our tests on crystals other than halides to which it gave 4 to 6 eV, HSE06 missed 14 measured band gaps by 0.4 eV on average, nearly always too narrow, and 28 edges of absorption by as much, either way."}}, "run_times": {"this_property": ["HSE06 single point with band energies (6 atoms, 81 k-points, bands at 11 k-points): 7 s on 16 vCPUs (AMD EPYC).", "r²SCAN+SOC single point with band energies (6 atoms, 128 k-points, with a search for the band edges over many further k-points): 7 s on 16 vCPUs (AMD EPYC).", "Together these used 3.7 vCPU-minutes.", "Of these, the runs added for a study of the band edges with spin–orbit coupling (methods run: r²SCAN+SOC) used 1.9 vCPU-minutes.", "A calculation may also rest on runs that weren't added for it."]}}